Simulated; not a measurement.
{"formula": "Ba2Y2Mn4O11", "space_group": "Cmmm", "property": "phonon spectrum", "method": {"name": "harmonic phonons by finite displacements in r²SCAN+U", "program": "Our DFT code for the forces and phonopy 4.13 for the interpolation, with our own scripts for the force constants and sums", "known_error": "In our tests of r²SCAN, 11 of 136 crystals with a measured structure had an imaginary mode, and in 7 crystals whose lowest mode was at 20i to 73i cm⁻¹, VASP's lay within 9 cm⁻¹ of it."}, "notes": ["The force constants are from frozen waves at 6 distinct wavevectors, on a superlattice that is at least 7 Å across.", "The LO–TO splitting is from Born charges and ε∞ found by perturbation theory in our DFT code with PBEsol+U, on the crystal as relaxed in PBEsol+U, with a U of 3.9 eV on Mn, so the longitudinal modes and the highest frequency are less sure than the rest.", "The optical frequencies at Γ are without the shift of the longitudinal modes.", "The zone's boundary is listed only where a wave doubles the cell.", "The dispersion's lines are in the reciprocal axes of the conventional cell, and run from Γ up to the wave that doubles the primitive cell. A point with * is interpolated, which is least sure for the lowest branches, and can make a real mode imaginary. At ζ = 0 the longitudinal modes have their shift for that direction. On a superlattice under 10 Å across, a low mode with * can be off by half or more, as one was in our test of HfVGe.", "A negative frequency is an imaginary one.", "Wavevectors q are in the reciprocal axes of the conventional cell. After ≡ comes the shortest equivalent one.", "The remaining notes are on the crystal's structure and ground state.", "In our tests on oxides, the gap in r²SCAN with a U missed measured ones by 0.5 eV on average, and was about as often too wide as too narrow.", "r²SCAN+U can choose the wrong magnetic order, or give one to a crystal that really has none."], "caution": "Some of these results are doubtful; see the notes after them.", "values": {"has_imaginary_modes": true, "most_imaginary_frequency_cm-1": -147, "most_imaginary_at": "q = (1, 0, 1/2) ≡ (0, 1, 1/2)", "highest_frequency_cm-1": 792, "optical_frequencies_at_gamma_cm-1": [73, 80, 81, 88, 90, 91, 112, 118, 131, 134, 135, 140, 142, 146, 165, 189, 198, 202, 207, 212, 213, 216, 232, 260, 263, 283, 285, 292, 304, 306, 310, 326, 330, 342, 346, 359, 370, 373, 376, 378, 402, 430, 455, 538, 541, 579, 579, 584, 590, 617, 622, 669, 681, 734], "highest_longitudinal_frequency_at_gamma_cm-1": 777, "frequencies_at_zone_boundary_cm-1": {"q = (1, 0, 1/2) ≡ (0, 1, 1/2)": [-147, -136, -77, 74, 85, 86, 100, 102, 113, 118, 125, 126, 134, 141, 146, 164, 171, 183, 205, 208, 212, 226, 246, 257, 257, 261, 267, 284, 290, 294, 304, 309, 313, 318, 322, 341, 362, 362, 382, 405, 417, 421, 441, 475, 477, 501, 508, 513, 517, 536, 577, 589, 593, 680, 701, 726, 792], "q = (0, 0, 1/2)": [-142, -127, -84, 43, 79, 101, 104, 105, 106, 110, 126, 127, 138, 144, 145, 159, 165, 188, 190, 208, 221, 236, 247, 251, 263, 268, 270, 271, 278, 293, 301, 315, 315, 320, 333, 343, 358, 362, 365, 414, 429, 430, 434, 467, 468, 508, 509, 513, 517, 535, 577, 589, 593, 680, 699, 735, 786], "q = (1/2, 1/2, 1/2)": [-136, -69, 43, 69, 79, 92, 103, 111, 116, 122, 122, 133, 140, 140, 155, 157, 168, 184, 184, 187, 199, 220, 223, 233, 250, 263, 279, 290, 296, 296, 306, 307, 320, 328, 332, 357, 357, 358, 378, 404, 415, 425, 446, 453, 482, 502, 513, 524, 534, 545, 560, 565, 590, 681, 703, 732, 792], "q = (1, 0, 0) ≡ (0, 1, 0)": [47, 64, 69, 70, 87, 91, 96, 98, 101, 102, 112, 125, 127, 130, 134, 145, 158, 180, 182, 187, 192, 194, 204, 222, 222, 248, 265, 273, 283, 294, 298, 303, 306, 316, 325, 334, 335, 347, 358, 369, 379, 387, 401, 434, 435, 438, 526, 578, 581, 591, 592, 596, 620, 628, 669, 681, 763], "q = (1/2, 1/2, 0)": [58, 73, 75, 80, 84, 96, 96, 98, 106, 110, 125, 129, 133, 142, 148, 154, 157, 168, 180, 188, 190, 200, 201, 213, 225, 232, 264, 269, 286, 287, 290, 305, 320, 320, 333, 342, 346, 354, 354, 369, 370, 373, 413, 432, 437, 446, 550, 554, 575, 579, 591, 594, 614, 669, 672, 681, 754]}, "dispersion_cm-1": {"(ζ, 0, 0)": {"ζ = 0": [0, 0, 0, 80, 80, 81, 88, 91, 97, 112, 131, 134, 135, 140, 142, 146, 165, 178, 190, 198, 202, 207, 212, 216, 218, 232, 261, 263, 283, 285, 292, 304, 310, 326, 330, 342, 346, 351, 359, 370, 376, 378, 396, 430, 443, 455, 538, 541, 579, 579, 584, 590, 622, 669, 670, 681, 734], "ζ = 1/2*": [56, 71, 72, 73, 83, 95, 98, 104, 105, 114, 120, 131, 134, 142, 152, 156, 158, 167, 177, 183, 197, 200, 207, 213, 217, 226, 269, 270, 281, 287, 293, 304, 320, 320, 332, 342, 345, 355, 357, 369, 370, 373, 412, 434, 437, 445, 543, 563, 570, 579, 591, 595, 616, 669, 672, 681, 752], "ζ = 1": [47, 64, 69, 70, 87, 91, 96, 98, 101, 102, 112, 125, 127, 130, 134, 145, 158, 180, 182, 187, 192, 194, 204, 222, 222, 248, 265, 273, 283, 294, 298, 303, 306, 316, 325, 334, 335, 347, 358, 369, 379, 387, 401, 434, 435, 438, 526, 578, 581, 591, 592, 596, 620, 628, 669, 681, 763]}, "(0, ζ, 0)": {"ζ = 0": [0, 0, 0, 73, 80, 88, 90, 91, 97, 112, 118, 134, 135, 135, 142, 146, 152, 165, 189, 198, 202, 207, 213, 216, 220, 234, 260, 263, 283, 285, 304, 306, 310, 326, 330, 342, 346, 346, 359, 370, 373, 378, 402, 410, 430, 455, 538, 565, 579, 584, 590, 609, 617, 622, 669, 681, 777], "ζ = 1/2*": [31, 39, 67, 67, 84, 88, 90, 91, 99, 112, 113, 117, 132, 134, 146, 149, 161, 162, 184, 187, 196, 202, 218, 219, 222, 241, 262, 269, 283, 289, 301, 304, 308, 321, 333, 335, 340, 345, 359, 370, 377, 384, 401, 419, 432, 451, 531, 576, 578, 582, 590, 608, 618, 622, 669, 681, 770], "ζ = 1": [47, 64, 69, 70, 87, 91, 96, 98, 101, 102, 112, 125, 127, 130, 134, 145, 158, 180, 182, 187, 192, 194, 204, 222, 222, 248, 265, 273, 283, 294, 298, 303, 306, 316, 325, 334, 335, 347, 358, 369, 379, 387, 401, 434, 435, 438, 526, 578, 581, 591, 592, 596, 620, 628, 669, 681, 763]}, "(0, 0, ζ)": {"ζ = 0": [0, 0, 0, 73, 80, 81, 90, 90, 91, 112, 118, 131, 134, 140, 142, 146, 158, 189, 192, 198, 202, 207, 212, 213, 216, 232, 260, 263, 283, 285, 292, 304, 306, 310, 327, 330, 342, 346, 370, 373, 376, 378, 402, 430, 433, 455, 538, 541, 579, 579, 584, 617, 622, 624, 669, 734, 775], "ζ = 1/4*": [39, 55, 63, 71, 87, 90, 94, 95, 99, 108, 128, 134, 143, 147, 147, 148, 167, 168, 195, 206, 207, 212, 225, 235, 243, 244, 258, 271, 273, 288, 291, 297, 309, 323, 337, 346, 355, 361, 366, 386, 388, 396, 425, 440, 446, 472, 522, 531, 538, 561, 580, 605, 613, 649, 681, 758, 773], "ζ = 1/2": [-142, -127, -84, 43, 79, 101, 104, 105, 106, 110, 126, 127, 138, 144, 145, 159, 165, 188, 190, 208, 221, 236, 247, 251, 263, 268, 270, 271, 278, 293, 301, 315, 315, 320, 333, 343, 358, 362, 365, 414, 429, 430, 434, 467, 468, 508, 509, 513, 517, 535, 577, 589, 593, 680, 699, 735, 786]}}, "density_of_states": {"bin_width_cm-1": 40, "percent_of_modes": [0, 5, 11, 10, 8, 8, 6, 9, 7, 6, 5, 3, 2, 5, 5, 2, 2, 1, 2, 2], "percent_imaginary": 1.8}, "mean_frequency_cm-1": null, "zero_point_energy_meV_per_atom": null, "vibrational_entropy_J_per_K_mol_atoms": null, "isochoric_heat_capacity_J_per_K_mol_atoms": null}, "structure": {"cell": {"a": 8.126, "b": 15.202, "c": 3.786}, "sites": [["Ba", "4e", 0.25, 0.25, 0], ["Y", "4g", 0.2735, 0, 0], ["Mn", "4j", 0, 0.1113, 0.5], ["Mn", "4j", 0, 0.3758, 0.5], ["O", "2c", 0.5, 0, 0.5], ["O", "4i", 0, 0.0906, 0], ["O", "4i", 0, 0.3865, 0], ["O", "4j", 0, 0.2516, 0.5], ["O", "8q", 0.2324, 0.0991, 0.5]], "relaxed_in": "r²SCAN+U (U = 1.7 eV on Mn)", "starting_structure": "a calculated one from the Materials Project"}, "ground_state": {"method": "r²SCAN+U", "program": "our DFT code", "energy_above_hull_meV_per_atom": 20, "magnetic_order": "antiferromagnetic"}, "notes_on_the_results": {"notes": ["There are imaginary modes at 3 of the 6 wavevectors that were calculated. The lowest calculated mode is 147i cm⁻¹ at q = (1, 0, 1/2) ≡ (0, 1, 1/2). It has 96% of its kinetic energy on O. O moves furthest. So the crystal would distort at 0 K, unless zero-point motion prevents it. Heat can make such a structure stable, which harmonic phonons can't show.", "The sums over the modes don't count as values, since they need every mode to be real. With every imaginary mode, which is 1.8% of all, taken as a real one of the same size, the sums over the zone give a mean frequency of 310 cm⁻¹, a zero-point energy of 57.6 meV per atom, and at 298 K an entropy of 23.0 and a heat capacity of 20.2 J/(K·mol of atoms).", "The forces are those of its calculated antiferromagnetic order at 0 K."]}, "run_times": {"this_property": ["Our DFT code, r²SCAN+U single point, 89 runs (spin-polarised): from 45 s (38 atoms, 48 k-points) to 2.9 min (76 atoms, 24 k-points) on 16 vCPUs, summing to 2.5 h.", "Our DFT code, PBEsol+U single point, 2 runs (38 atoms, 3×3×3 k-mesh, spin-polarised): 26 to 31 s each on 4 vCPUs (AMD EPYC).", "Our DFT code, PBEsol+U single point (38 atoms, 96 k-points, spin-polarised): 26 s on 16 vCPUs (AMD EPYC).", "Our DFT code, PBEsol+U search for the lowest filling of the orbitals (38 atoms, 9 k-points, spin-polarised, light settings): 17 s on 4 vCPUs (AMD EPYC).", "Our DFT code, PBEsol+U relaxation (38 atoms, 3×3×3 k-mesh, spin-polarised, 5 steps): 21 s on 16 vCPUs (AMD EPYC).", "Our DFT code, PBEsol+U single point with band energies, 3 runs (38 atoms, 96 k-points, spin-polarised): from 26 s (bands at 11 k-points) to 47 s (bands at 60 k-points) on 16 vCPUs (AMD EPYC), summing to 2.0 min.", "Our DFT code, PBEsol+U DFPT permittivity and Born charges with their ground state (38 atoms, 32 k-points, further k-points of its own for the field's response, spin-polarised): 5.0 min on 16 vCPUs (AMD EPYC).", "phonopy, phonon spectrum and thermal properties from given force constants (19 atoms): 7 s on 4 vCPUs (AMD EPYC).", "phonopy, phonon density of states from given force constants (19 atoms): 4 s on 4 vCPUs (AMD EPYC).", "phonopy, phonon dispersion from given force constants (19 atoms): 2 s on 4 vCPUs (AMD EPYC).", "Together these used 42 vCPU-hours."]}}